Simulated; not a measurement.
{"material": "amorphous SiO₂/largely crystalline HfO₂ with an oxide layer of 50% Dy and 50% V", "family": "dipole layers between amorphous silica and largely crystalline hafnia", "design": {"dopant": "Dy", "codopant": "V", "share": 50}, "added_cations_1e14_per_cm2": {"Dy": 3.63, "V": 3.63}, "method": "Learned potentials made this structure. NEP89 quenched the two films, and PET-MAD relaxed them, and then, with every mass set to 25 u, melted the middle of the stack at 5000 K, held it at 3200 K for 4.5 ps, cooled it to 1400 K in 9 ps and then to 100 K, and relaxed it. r²SCAN in our DFT code at 500 eV (PAW, Γ point, dipole correction) then relaxed it for up to 12 steps, towards 0.12 eV/Å. Atoms tagged 0 stayed where the potentials put them, and those tagged 2 moved as one body. The undoped stacks' and crystalline oxides' values were calculated beforehand in our DFT code, with the same PAW files. A threshold shift is the vacuum step of a blank, which is the same stack with a layer of HfO₂, less this stack's. The learned potential is poor for open 4f shells, so it melted Y in place of Dy, and only the DFT relaxation tells the two apart. There Dy is trivalent, with its 4f electrons held in the core, so their levels are left out of the gap.", "check_against_measurements": "This method missed its check: for six elements, differences between mean shifts were 0.32 V off, where 0.25 was allowed and predicting no change gives 0.44. That supports a large change's direction, and not its size. The other quantities are unchecked. Measured with Dy alone, in other stacks: about −0.25 V from a 1 nm cap, of which an unknown share reached the interface (Van Elshocht et al., Journal of Vacuum Science and Technology B 27, 209, 2009). No measured shift was compared for V.", "limits": "There is no silicon channel, gate metal or fixed charge, and the layer was put at the interface by hand. The potentials have no explicit long-range electrostatics. PET-MAD's energies favour large dipoles more than r²SCAN's do, so it probably exaggerates differences between layers. The slab's free faces can set its gap. The melt's height is fixed by an assumed volume for each oxide, which the added thickness mostly repeats.", "note": "This is one small glass. Its step scatters from glass to glass by 0.6 to 1.2 V, depending on the layer, so only the mean of many is a prediction. A state's shares are as our DFT code divides it among the atoms, and another division would give other shares.", "caution": "Some of these results are doubtful; see the notes after them.", "zero_of_the_shifts": "The blank only adds HfO₂ to HfO₂, which should shift nothing, yet its vacuum step lies 0.26 ± 0.05 V from that of the stack with no layer, for an unknown cause. So the zero of these shifts is unsure by about that much, and those from the blank were mostly more negative than the measured ones.", "threshold_shift_of_all_cells_V": {"mean": -0.297, "standard_error": 0.083, "cells": 126, "mean_from_the_stack_with_no_layer": -0.037}, "r2SCAN": {"vacuum_step_hafnia_less_silica_eV": -0.222, "slab_gap_eV": 2.2, "highest_filled_state_shares": {"O": 0.95, "Si": 0.0, "Hf": 0.03, "Dy": 0.01, "V": 0.01}, "lowest_empty_state_shares": {"O": 0.29, "Si": 0.0, "Hf": 0.01, "Dy": 0.01, "V": 0.69}, "threshold_shift_V": -0.552, "largest_force_left_eV_per_angstrom": 0.094, "dopants": {"Dy": {"effective_coordination_number": 5.16, "oxygen_bond_angstrom": 2.242, "share_of_its_oxygens_on_Si": 0.1, "share_of_its_oxygens_on_Hf": 0.57}, "V": {"effective_coordination_number": 3.81, "oxygen_bond_angstrom": 1.71, "share_of_its_oxygens_on_Si": 0.07, "share_of_its_oxygens_on_Hf": 0.4}}, "Si_O_Si_bridges": 47, "oxygens_on_one_Si": 2, "O_O_bonds": 0}, "structure_from_the_learned_potentials": {"cell_angstrom": [10.5, 10.5, 30.0], "elements": "O O O O O O Si O O O O Si O Si O O O O O O Si Si O O O Si O O Si Si O O Si O O O Si Si O O O Si O Si O Si O O O O O Si Si Si O O Si Si O Si O Si O Si O O O Si O O O Si O O O Hf O O O Hf Hf Hf O O O Hf Hf O O O O O O O O O O O Hf O O Hf O Hf O Hf O O Hf Hf O O Hf O O Hf Hf Hf O O O O O Hf Hf Hf O O O O O O Hf O O O Hf Hf O O Hf Hf O O Dy Dy V O V Dy O O V O O O O O O O V O O O Dy O O O", "tags": "100011010110110101000100011010111101001101001011100110001101101100100010121122221211212212122221111112212112212121122112222121111212211211122212111111111111111111111111", "positions_angstrom": [[0.272, 5.582, 12.844], [0.661, 9.747, 8.319], [6.392, 0.08, 6.054], [7.056, 6.276, 7.944], [9.328, 1.208, 11.935], [6.616, 4.456, 9.83], [3.548, 4.322, 8.566], [1.242, 0.387, 12.673], [1.014, 5.761, 5.696], [1.671, 9.188, 10.696], [5.89, 8.369, 13.16], [2.032, 4.522, 5.995], [4.094, 6.966, 11.786], [6.67, 9.379, 10.107], [0.21, 8.219, 6.201], [8.644, 2.156, 9.61], [8.786, 9.761, 7.044], [3.701, 5.356, 9.785], [6.623, 9.384, 8.469], [3.448, 2.837, 9.213], [7.683, 5.137, 8.875], [4.699, 8.449, 12.114], [4.848, 4.446, 7.597], [6.923, 8.059, 6.119], [3.56, 4.6, 5.343], [10.391, 6.175, 9.676], [5.18, 4.534, 11.925], [0.083, 6.417, 8.108], [1.544, 10.305, 9.556], [8.781, 2.547, 8.069], [7.632, 8.151, 10.605], [2.656, 4.773, 12.135], [1.87, 9.409, 12.3], [3.438, 9.34, 12.644], [0.452, 0.403, 5.941], [0.717, 3.014, 12.094], [10.4, 6.648, 6.498], [6.131, 1.59, 6.622], [0.78, 4.994, 10.306], [8.953, 7.485, 12.898], [1.228, 3.154, 5.546], [1.093, 4.57, 11.88], [7.602, 1.926, 7.181], [0.953, 1.858, 6.507], [10.12, 7.35, 10.752], [5.069, 4.354, 5.99], [8.777, 5.77, 9.884], [5.2, 9.09, 10.689], [7.327, 2.918, 11.764], [2.431, 1.623, 7.117], [10.278, 2.245, 7.561], [0.424, 1.455, 11.748], [8.057, 1.638, 11.026], [3.51, 1.493, 8.309], [5.62, 2.829, 5.67], [5.017, 1.381, 7.775], [8.528, 7.023, 11.333], [6.705, 4.396, 11.464], [8.871, 6.285, 6.011], [3.93, 5.428, 11.403], [0.849, 1.132, 10.202], [7.275, 6.494, 6.352], [7.534, 5.747, 11.976], [10.498, 7.094, 13.416], [2.263, 4.556, 7.607], [8.531, 4.134, 7.937], [7.159, 0.329, 10.703], [10.399, 9.663, 6.874], [6.222, 5.468, 5.598], [3.064, 0.186, 9.118], [1.079, 8.209, 13.016], [7.186, 9.444, 6.933], [8.377, 8.033, 16.185], [4.008, 10.252, 24.644], [4.193, 9.132, 20.477], [9.099, 7.977, 20.539], [9.244, 2.606, 22.643], [7.504, 7.812, 24.599], [7.51, 10.255, 24.647], [5.755, 3.853, 24.227], [5.744, 2.709, 20.44], [7.506, 1.195, 23.122], [1.859, 9.563, 19.422], [7.54, 1.436, 20.935], [4.005, 2.56, 24.594], [0.441, 0.353, 18.501], [4.01, 6.44, 23.121], [9.257, 0.076, 22.833], [9.196, 4.143, 18.872], [4.004, 5.003, 24.652], [7.437, 9.276, 20.934], [2.25, 2.599, 22.642], [0.51, 4.999, 24.657], [9.252, 7.853, 22.641], [5.759, 0.077, 22.83], [4.165, 9.871, 17.622], [5.804, 8.349, 16.039], [1.18, 5.215, 16.705], [2.116, 2.835, 20.572], [10.409, 9.792, 16.822], [0.551, 4.074, 20.64], [5.759, 9.105, 24.219], [5.753, 2.603, 22.639], [7.516, 5.299, 19.087], [7.505, 5.004, 24.656], [9.304, 2.865, 20.462], [5.651, 6.581, 19.008], [0.5, 2.557, 24.597], [9.254, 3.854, 24.231], [5.877, 7.955, 20.526], [5.758, 5.324, 22.837], [4.002, 1.422, 21.002], [7.507, 6.443, 23.127], [4.03, 6.623, 21.021], [3.941, 5.378, 16.908], [2.261, 9.102, 24.22], [0.511, 6.437, 23.124], [7.706, 0.137, 19.369], [5.744, 1.114, 19.022], [2.266, 7.849, 22.635], [7.499, 2.561, 24.6], [4.014, 7.81, 24.592], [9.258, 5.327, 22.844], [2.4, 7.956, 20.491], [4.007, 1.191, 23.119], [4.103, 5.319, 19.328], [0.542, 7.071, 20.832], [7.442, 6.641, 21.006], [0.457, 1.521, 21.008], [0.515, 7.808, 24.591], [3.668, 0.719, 15.094], [2.258, 5.321, 22.834], [9.258, 9.106, 24.224], [8.98, 6.705, 19.06], [9.544, 9.571, 19.436], [0.508, 10.248, 24.65], [5.884, 4.443, 16.341], [3.699, 0.225, 19.34], [3.984, 3.898, 20.729], [2.255, 0.073, 22.831], [0.506, 1.189, 23.124], [2.256, 3.853, 24.227], [2.137, 1.507, 19.07], [5.76, 7.852, 22.635], [5.458, 0.97, 16.516], [7.068, 7.118, 14.374], [7.163, 8.798, 16.992], [0.489, 7.47, 17.743], [2.655, 1.787, 15.87], [3.759, 7.873, 16.976], [6.359, 2.68, 15.8], [2.775, 6.878, 18.832], [0.424, 8.237, 16.32], [5.85, 5.504, 14.733], [2.067, 8.413, 15.87], [9.259, 1.485, 18.893], [7.428, 0.001, 17.062], [2.373, 4.139, 18.661], [5.642, 4.004, 18.723], [10.368, 7.082, 15.0], [2.512, 4.322, 16.846], [1.305, 1.268, 16.724], [7.411, 3.896, 20.636], [2.326, 3.44, 15.285], [0.358, 5.534, 18.883], [6.893, 8.689, 18.716], [3.74, 2.408, 17.075], [7.392, 5.356, 17.097]]}, "structure_after_r2SCAN": {"cell_angstrom": [10.5, 10.5, 30.0], "elements": "O O O O O O Si O O O O Si O Si O O O O O O Si Si O O O Si O O Si Si O O Si O O O Si Si O O O Si O Si O Si O O O O O Si Si Si O O Si Si O Si O Si O Si O O O Si O O O Si O O O Hf O O O Hf Hf Hf O O O Hf Hf O O O O O O O O O O O Hf O O Hf O Hf O Hf O O Hf Hf O O Hf O O Hf Hf Hf O O O O O Hf Hf Hf O O O O O O Hf O O O Hf Hf O O Hf Hf O O Dy Dy V O V Dy O O V O O O O O O O V O O O Dy O O O", "tags": "100011010110110101000100011010111101001101001011100110001101101100100010121122221211212212122221111112212112212121122112222121111212211211122212111111111111111111111111", "positions_angstrom": [[0.259, 5.561, 12.852], [0.661, 9.747, 8.319], [6.392, 0.08, 6.054], [7.056, 6.276, 7.944], [9.324, 1.181, 11.927], [6.613, 4.444, 9.816], [3.548, 4.322, 8.566], [1.237, 0.36, 12.676], [1.014, 5.761, 5.696], [1.678, 9.169, 10.7], [5.88, 8.272, 13.172], [2.032, 4.522, 5.995], [4.072, 6.944, 11.768], [6.664, 9.365, 10.11], [0.21, 8.219, 6.201], [8.647, 2.143, 9.606], [8.786, 9.761, 7.044], [3.688, 5.356, 9.781], [6.623, 9.384, 8.469], [3.448, 2.837, 9.213], [7.683, 5.137, 8.875], [4.694, 8.407, 12.129], [4.848, 4.446, 7.597], [6.923, 8.059, 6.119], [3.56, 4.6, 5.343], [10.385, 6.169, 9.679], [5.164, 4.497, 11.899], [0.083, 6.417, 8.108], [1.549, 10.291, 9.562], [8.781, 2.547, 8.069], [7.626, 8.134, 10.586], [2.641, 4.753, 12.134], [1.86, 9.375, 12.312], [3.427, 9.294, 12.662], [0.452, 0.403, 5.941], [0.698, 2.994, 12.089], [10.4, 6.648, 6.498], [6.131, 1.59, 6.622], [0.761, 4.979, 10.309], [8.931, 7.457, 12.898], [1.228, 3.154, 5.546], [1.077, 4.551, 11.883], [7.602, 1.926, 7.181], [0.953, 1.858, 6.507], [10.111, 7.344, 10.75], [5.069, 4.354, 5.99], [8.775, 5.763, 9.879], [5.205, 9.074, 10.716], [7.319, 2.895, 11.751], [2.431, 1.623, 7.117], [10.278, 2.245, 7.561], [0.419, 1.43, 11.75], [8.056, 1.62, 11.021], [3.51, 1.493, 8.309], [5.62, 2.829, 5.67], [5.017, 1.381, 7.775], [8.513, 7.012, 11.335], [6.695, 4.374, 11.451], [8.871, 6.285, 6.011], [3.917, 5.404, 11.402], [0.85, 1.112, 10.209], [7.275, 6.494, 6.352], [7.526, 5.717, 11.957], [10.466, 7.07, 13.433], [2.263, 4.556, 7.607], [8.531, 4.134, 7.937], [7.156, 0.314, 10.697], [10.399, 9.663, 6.874], [6.222, 5.468, 5.598], [3.064, 0.186, 9.118], [1.056, 8.18, 13.026], [7.186, 9.444, 6.933], [8.298, 7.946, 16.266], [3.913, 10.16, 24.71], [4.1, 9.027, 20.537], [9.007, 7.882, 20.606], [9.149, 2.513, 22.709], [7.409, 7.719, 24.665], [7.415, 10.162, 24.713], [5.66, 3.76, 24.293], [5.652, 2.623, 20.502], [7.412, 1.102, 23.188], [1.766, 9.463, 19.497], [7.447, 1.344, 20.998], [3.911, 2.467, 24.66], [0.347, 0.262, 18.598], [3.915, 6.347, 23.187], [9.162, -0.017, 22.899], [9.113, 4.053, 18.936], [3.91, 4.91, 24.718], [7.332, 9.182, 20.986], [2.155, 2.506, 22.708], [0.415, 4.906, 24.723], [9.157, 7.76, 22.707], [5.664, -0.016, 22.896], [4.082, 9.784, 17.693], [5.717, 8.217, 16.092], [1.084, 5.128, 16.778], [2.031, 2.744, 20.637], [10.259, 9.707, 16.919], [0.462, 3.974, 20.708], [5.665, 9.012, 24.285], [5.658, 2.51, 22.705], [7.435, 5.21, 19.146], [7.41, 4.911, 24.722], [9.211, 2.77, 20.527], [5.543, 6.494, 19.063], [0.405, 2.464, 24.663], [9.159, 3.761, 24.297], [5.782, 7.853, 20.592], [5.664, 5.231, 22.903], [3.913, 1.326, 21.059], [7.412, 6.35, 23.193], [3.93, 6.519, 21.085], [3.847, 5.3, 16.947], [2.166, 9.009, 24.286], [0.416, 6.344, 23.19], [7.611, 0.044, 19.435], [5.654, 1.03, 19.072], [2.171, 7.756, 22.701], [7.405, 2.468, 24.666], [3.919, 7.717, 24.658], [9.164, 5.234, 22.91], [2.313, 7.861, 20.561], [3.912, 1.098, 23.185], [4.01, 5.227, 19.396], [0.45, 6.972, 20.886], [7.346, 6.546, 21.062], [0.364, 1.414, 21.061], [0.421, 7.715, 24.657], [3.626, 0.666, 15.165], [2.164, 5.228, 22.9], [9.163, 9.013, 24.29], [8.895, 6.614, 19.127], [9.455, 9.483, 19.526], [0.413, 10.156, 24.716], [5.797, 4.404, 16.388], [3.601, 0.123, 19.415], [3.894, 3.807, 20.8], [2.16, -0.02, 22.897], [0.411, 1.096, 23.19], [2.161, 3.76, 24.293], [2.048, 1.415, 19.136], [5.665, 7.759, 22.701], [5.38, 0.913, 16.613], [7.048, 7.043, 14.441], [7.06, 8.697, 17.055], [0.388, 7.374, 17.792], [2.569, 1.687, 15.952], [3.638, 7.802, 17.049], [6.268, 2.632, 15.896], [2.676, 6.793, 18.896], [0.301, 8.177, 16.391], [5.827, 5.416, 14.743], [1.947, 8.384, 15.946], [9.16, 1.392, 18.957], [7.333, -0.102, 17.12], [2.284, 4.058, 18.726], [5.548, 3.917, 18.787], [10.287, 7.05, 15.01], [2.421, 4.238, 16.911], [1.231, 1.114, 16.785], [7.317, 3.803, 20.697], [2.231, 3.345, 15.364], [0.282, 5.452, 18.964], [6.802, 8.576, 18.773], [3.62, 2.316, 17.171], [7.298, 5.32, 17.153]]}, "notes_on_the_results": {"known_limit": "Where our DFT code holds a lanthanide's 4f shell in the core, it uses pslibrary's PAW files with an added f projector. That projector was set by agreement with VASP, so a repeat in VASP isn't wholly independent. "}, "run_times": ["melt and quench of 2 cells with the learned potential PET-MAD, 64 runs (168 atoms): 2,543 to 5,725 s each on 4 vCPUs (AMD EPYC, Intel Xeon).", "r²SCAN relaxation in our DFT code, 128 runs (168 atoms): 115 to 1,198 s each on 16 vCPUs (AMD EPYC, Intel Xeon).", "HSE06 single point in our DFT code, 4 runs (168 atoms): 693 to 1,513 s each on 16 vCPUs (AMD EPYC, Intel Xeon)."]}